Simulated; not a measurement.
{"formula": "C18H22N4O6", "space_group": "P-1", "property": "effective masses", "method": {"name": "r²SCAN+rVV10 without spin–orbit coupling or phonons, as the bare bands' conductivity masses, averaged over each edge's carriers at 300 K", "program": "The DFT code and BoltzTraP2 26.3.1"}, "notes": ["A carrier's mass is the harmonic mean over directions.", "The distance to the next band is the least at one k-point, among the states within 0.1 eV of the edge.", "A density-of-states mass gives the effective density of states at 300 K, and can lie under the conductivity mass where a band isn't parabolic.", "Values are capped at 50 mₑ. A heavier mass is only rough, and the interpolation's noise can make it far too light.", "Coordinates of k are in the reciprocal axes of the conventional cell.", "The remaining notes are on the crystal's structure and ground state.", "In a crystal of molecules, the gap in r²SCAN+rVV10 was typically 35 to 45% narrower than by G₀W₀ in our tests."], "caution": "Some of these results are doubtful; see the notes after them.", "structure": {"cell": {"a": 4.988, "b": 5.277, "c": 16.575, "alpha": 100.09, "beta": 92.16, "gamma": 92.05}, "sites": [["C", "2i", 0.0336, 0.2426, 0.0797], ["C", "2i", 0.0769, 0.0766, 0.1423], ["C", "2i", 0.0791, 0.4853, 0.4611], ["C", "2i", 0.0949, 0.905, 0.7929], ["C", "2i", 0.117, 0.7773, 0.2606], ["C", "2i", 0.2446, 0.2476, 0.4523], ["C", "2i", 0.2804, 0.9009, 0.1391], ["C", "2i", 0.3002, 0.7489, 0.1991], ["C", "2i", 0.4343, 0.2166, 0.3833], ["H", "2i", 0.06, 0.5259, 0.5924], ["H", "2i", 0.1125, 0.0732, 0.4426], ["H", "2i", 0.1288, 0.6606, 0.3082], ["H", "2i", 0.2104, 0.6569, 0.4624], ["H", "2i", 0.2178, 0.4145, -0.0047], ["H", "2i", 0.2525, 0.7673, 0.7861], ["H", "2i", 0.2835, 0.0024, 0.6624], ["H", "2i", 0.3604, 0.2395, 0.5091], ["H", "2i", 0.432, 0.2545, 0.0532], ["H", "2i", 0.4189, 0.8801, 0.0897], ["H", "2i", 0.4545, 0.6098, 0.1991], ["O", "2i", 0.1904, 0.6667, 0.9302], ["O", "2i", 0.4073, 0.9782, 0.6139], ["O", "2i", 0.4426, 0.3508, 0.3303], ["N", "2i", 0.0752, 0.051, 0.7353], ["N", "2i", 0.2414, 0.2873, 0.0349]], "relaxed_in": "r²SCAN+rVV10", "starting_structure": "a measured one from the Crystallography Open Database"}, "values": {"electron_mass_mₑ": 2.8, "electron_masses_by_direction_mₑ": {"at 6° from b": 1.1, "at 6° from the normal to the bc plane": 7.5, "normal to the ab plane": "over 50"}, "electron_density_of_states_mass_mₑ": 3.6, "effective_density_of_conduction_states_at_300_K_per_cm3": 1.7e+20, "conduction_bottom_at": "zone-boundary point k = (0, 0.5, 0)", "distance_to_the_next_conduction_band_eV": 0.09, "hole_mass_mₑ": 35, "hole_masses_by_direction_mₑ": {"along [1−10]": 12, "at 5° from [110]": "over 50", "at 3° from the normal to the ab plane": "over 50"}, "hole_density_of_states_mass_mₑ": 15, "effective_density_of_valence_states_at_300_K_per_cm3": 1.5e+21, "valence_top_at": "zone-boundary point k = (0, 0, 0.5)", "distance_to_the_next_valence_band_eV": 0.11}, "ground_state": {"method": "r²SCAN+rVV10", "program": "dft", "energy_above_hull_meV_per_atom": 150, "magnetic_order": "none"}, "notes_on_the_results": {"notes": ["Electrons, whose edge lies at the zone-boundary point k = (0, 0.5, 0): 1.08 mₑ at 6° from b, 7.52 at 6° from the normal to the bc plane and 3400 normal to the ab plane, with a harmonic mean of 2.83. Their density-of-states mass, with all bands and valleys, is 3.57 mₑ. At the edge's own wavevector, the next band lies 0.11 eV higher. Among the states within 0.1 eV of the edge, that vertical distance falls to about 0.09 eV.", "Holes, whose edge lies at the zone-boundary point k = (0, 0, 0.5): 12.0 mₑ along [1−10], 370 at 5° from [110] and 4100 at 3° from the normal to the ab plane, with a harmonic mean of 34.8. Their density-of-states mass, with all bands and valleys, is 15.0 mₑ. At the edge's own wavevector, the next band lies 0.12 eV lower. Among the states within 0.1 eV of the edge, that vertical distance falls to about 0.11 eV.", "HSE06 puts the valence top at zone-boundary point k = (0.5, −0.5, 0.5), so the holes' masses may differ from these.", "The remaining notes are on the crystal's structure and ground state.", "Its volume ends 7% smaller than in the measured structure from which it began. The calculation leaves out thermal and zero-point expansion."], "on_the_method": {"known_error": "We have no test on crystals of molecules or on bands as narrow as its holes', whose masses depend strongly on the functional, and whose real carriers often hop as small polarons."}}, "run_times": {"this_property": ["r²SCAN+rVV10 single point with band energies, 5 runs (50 atoms, 30 k-points): from 8 s (bands at 71 k-points) to 2.0 min (bands at 261 k-points) on 16 vCPUs, summing to 4.8 min.", "BoltzTraP2, band interpolation and Boltzmann transport (50 atoms, 4 bands, 586 irreducible k-points): 5 s on 4 vCPUs (AMD EPYC).", "Together these used 77 vCPU-minutes."]}}